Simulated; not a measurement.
{"material": "ZrO2 with Ca on 6.25% of the cation sites and W on 6.25% of the cation sites, stress-free", "series": ["Fluorite oxides with 2 Ca on cation sites and 2 W on cation sites, in a cell of 32 formula units, stress-free: the host changes", "ZrO2 with 2 X on cation sites and 2 W on cation sites, in a cell of 32 formula units, stress-free: the element X changes", "ZrO2 with n Ca on cation sites and n W on cation sites, in a cell of 32 formula units, stress-free: the number n changes"], "method": "Plane-wave PAW DFT in our DFT code, with static nuclei, in a neutral periodic cell of 32 formula units, Zr28Ca2W2O64. Structures were searched with the learned potential PET-MAD, which also proposed the steps, and relaxed on r²SCAN+rVV10's forces at the k-point (¼, ¼, ¼). Values in r²SCAN, PBEsol and LDA are each relaxed again in that functional, on its own lattice, and HSE06's are single points on the r²SCAN+rVV10 structures. Energies, gaps and charges are taken on four k-points that include Γ, after a search for lower electronic states, which also tries spin in the main method, and in the others if the gap is narrow. A gap is between the last filled and the first empty level there, a defect's included. The smooth cutoff is centred at 570 eV, or 510 eV in HSE06. The cell's edges are free and its angles held, but for the monoclinic phase's own. The polar phase's long axis is a, its polar and spacer layers alternate along b, and its polar axis is c. Space groups are those of the pure oxides. Each phase was tested for a plateau by relaxing its atoms further, towards 0.001 eV/Å, and then its cell if they moved, and any fall of over 0.5 meV per formula unit was kept. The cations are in one fixed quasi-random arrangement. Coordinations are Hoppe's effective ones, with their weighted bond lengths. The search for the tetragonal phase leans against forms in which Hf and Zr lose their eighth bond, and of two searches for a sevenfold phase, one that keeps it whole is preferred to one that half collapses. Two cells' levels are lined up by the mean electrostatic potential at their O atoms. There is no vibrational, surface or interface energy.", "known_errors": ["The checks against measurements give mean differences, for r²SCAN+rVV10 unless another method is named. Our marks were set beforehand. A value's is in brackets, and changes between compositions or stresses have to be within 50% of their size, with 80% going the right way.", "The polar phase's lattice constants, against measured ones of HfO2 with Ce, Y or Zr and of ZrO2: 0.6% off on 16 values (mark 1%). This met our marks.", "The HSE06 gap, against a film of Hf0.5Zr0.5O2: 6% too high on 1 value (mark 10%). This met our marks.", "The tetragonal phase's energy over the monoclinic's at 0 K, against the heats of that change in hot HfO2 and ZrO2: 28% too high on 2 values (mark 30%); the change is 98% off. This missed our marks.", "Whether the dopants with which one lab found a high remanent polarisation (Y, La, Sr, Ba, Nd, Sm and Er) favour polar over monoclinic HfO2, at 6.25%, more than those with a low one (Al, Ga, In, Mg, Co and Ni): 42 of 42 pairs go the right way. This met our marks. The order within either group wasn't tested.", "Which way HfO2's phases move with more Y, Sr, Ba, Mg or Ce, against experiment: 5 of 6 go the right way. This met our marks. The wrong one is Mg's.", "Other dopants weren't checked, nor the effects of vacancies or strain.", "VASP's r²SCAN+rVV10 differs by 6% on 23 energies (of 36 meV per formula unit on average).", "In undoped crystals, on 33 energies (of 47 meV per formula unit on average), the differences from the RPA are 6% for r²SCAN+rVV10, 33% for r²SCAN, 13% for PBEsol, 35% for LDA and 50% for HSE06.", "A doped cell's stress-free phases are searched twice, the second time harder. So a lower form may remain.", "Another quasi-random arrangement of the dopants changed 84 energies between phases by 24% on average, and 28 meV per formula unit at most."], "energy_over_the_polar_phase_meV_per_formula_unit": {"monoclinic (P2₁/c)": {"r²SCAN+rVV10": -23.6, "r²SCAN": -38.3, "PBEsol": -41.9, "LDA": -29.6, "HSE06": -48.5, "methods_agree_on_the_sign": "yes"}, "antipolar orthorhombic (Pbca)": {"r²SCAN+rVV10": -12.8, "r²SCAN": -8.3, "PBEsol": -10.2, "LDA": -12.5, "HSE06": -5.3, "methods_agree_on_the_sign": "yes"}, "tetragonal (P4₂/nmc)": {"r²SCAN+rVV10": -7.6, "r²SCAN": -8.6, "PBEsol": -3.0, "LDA": -11.9, "HSE06": -8.9, "methods_agree_on_the_sign": "yes"}}, "lowest_of_these": {"r²SCAN+rVV10": "monoclinic", "r²SCAN": "monoclinic", "PBEsol": "monoclinic", "LDA": "monoclinic", "HSE06": "monoclinic"}, "r²SCAN+rVV10_over_the_polar_phase_in_two_other_quasi_random_arrangements_searched_once_meV_per_formula_unit": [{"monoclinic": -36.8, "antipolar": -13.5, "tetragonal": -32.0}, {"monoclinic": -20.8, "antipolar": -15.4, "tetragonal": 0.9}], "changes": {"from": "ZrO2, stress-free", "the monoclinic (P2₁/c) phase's energy over the polar phase's, in meV per formula unit": {"r²SCAN+rVV10": 10.6, "r²SCAN": 12.1, "PBEsol": 10.8, "LDA": 9.9, "HSE06": 14.2, "methods_agree_on_the_sign": "yes"}, "the antipolar orthorhombic (Pbca) phase's energy over the polar phase's, in meV per formula unit": {"r²SCAN+rVV10": 1.0, "r²SCAN": 1.7, "PBEsol": 1.0, "LDA": 0.7, "HSE06": 2.1, "methods_agree_on_the_sign": "too close to tell"}, "the tetragonal (P4₂/nmc) phase's energy over the polar phase's, in meV per formula unit": {"r²SCAN+rVV10": -34.4, "r²SCAN": -39.0, "PBEsol": -29.0, "LDA": -22.0, "HSE06": -40.6, "methods_agree_on_the_sign": "yes"}, "the polar phase's gap, in eV": {"r²SCAN+rVV10": -1.42, "r²SCAN": -1.38, "PBEsol": -1.26, "LDA": -1.32, "HSE06": -1.49, "methods_agree_on_the_sign": "yes"}, "the polar phase's last filled and first empty levels, in eV": {"HSE06": [0.09, -1.39]}}, "phases": {"polar orthorhombic (Pca2₁)": {"search": "PET-MAD relaxed 51 starts, of which 51 kept this phase, and r²SCAN+rVV10 refined 2.", "r²SCAN+rVV10": {"a_b_c_A": [5.271, 5.067, 5.092], "volume_per_cation_site_A3": 34.0, "by_element": {"Ca": {"coordination": 6.7, "bond_A": 2.3, "bader_charge_e": 1.59}, "Zr": {"coordination": 6.6, "bond_A": 2.142, "bader_charge_e": 2.69}, "W": {"coordination": 6.2, "bond_A": 1.967, "bader_charge_e": 3.13}, "O": {"coordination": 3.2, "bond_A": 2.126, "bader_charge_e": -1.32}}, "mean_anion_shifts_from_fluorite_A": {"tetragonal_along_a": 0.356, "polar_along_c": 0.281, "antipolar_along_c": 0.274}, "rms_shift_from_the_pure_phase_A": 0.11}, "r²SCAN": {"a_b_c_A": [5.29, 5.079, 5.107]}, "PBEsol": {"a_b_c_A": [5.258, 5.057, 5.082]}, "LDA": {"a_b_c_A": [5.21, 5.021, 5.04]}, "gap_eV": {"r²SCAN+rVV10": 2.98, "r²SCAN": 3.02, "PBEsol": 2.61, "LDA": 2.58, "HSE06": 4.03}}, "monoclinic (P2₁/c)": {"search": "PET-MAD relaxed 51 starts, of which 51 kept this phase, and r²SCAN+rVV10 refined 2.", "r²SCAN+rVV10": {"a_b_c_A": [5.277, 5.129, 5.238], "angles_deg": [90.0, 90.0, 99.0], "volume_per_cation_site_A3": 35.01, "by_element": {"Ca": {"coordination": 6.7, "bond_A": 2.289, "bader_charge_e": 1.57}, "Zr": {"coordination": 6.6, "bond_A": 2.139, "bader_charge_e": 2.68}, "W": {"coordination": 6.3, "bond_A": 1.972, "bader_charge_e": 3.14}, "O": {"coordination": 3.3, "bond_A": 2.128, "bader_charge_e": -1.32}}}, "r²SCAN": {"a_b_c_A": [5.329, 5.156, 5.228], "angles_deg": [90.0, 90.0, 99.3]}, "PBEsol": {"a_b_c_A": [5.291, 5.132, 5.215], "angles_deg": [90.0, 90.0, 99.5]}, "LDA": {"a_b_c_A": [5.228, 5.087, 5.186], "angles_deg": [90.0, 90.0, 99.4]}, "gap_eV": {"r²SCAN+rVV10": 2.95, "r²SCAN": 2.92, "PBEsol": 2.55, "LDA": 2.56, "HSE06": 3.97}, "last_filled_and_first_empty_levels'_shifts_from_the_polar_phase_eV": {"HSE06": [-0.03, -0.09]}}, "antipolar orthorhombic (Pbca)": {"search": "PET-MAD relaxed 51 starts, of which 51 kept this phase, and r²SCAN+rVV10 refined 2.", "r²SCAN+rVV10": {"a_b_c_A": [5.255, 5.038, 5.092], "volume_per_cation_site_A3": 33.7, "by_element": {"Ca": {"coordination": 6.8, "bond_A": 2.306, "bader_charge_e": 1.59}, "Zr": {"coordination": 6.7, "bond_A": 2.145, "bader_charge_e": 2.69}, "W": {"coordination": 6.6, "bond_A": 1.982, "bader_charge_e": 3.15}, "O": {"coordination": 3.3, "bond_A": 2.13, "bader_charge_e": -1.32}}}, "r²SCAN": {"a_b_c_A": [5.265, 5.052, 5.107]}, "PBEsol": {"a_b_c_A": [5.244, 5.029, 5.082]}, "LDA": {"a_b_c_A": [5.205, 4.991, 5.038]}, "gap_eV": {"r²SCAN+rVV10": 2.96, "r²SCAN": 2.96, "PBEsol": 2.58, "LDA": 2.57, "HSE06": 4.0}, "last_filled_and_first_empty_levels'_shifts_from_the_polar_phase_eV": {"HSE06": [-0.07, -0.1]}}, "tetragonal (P4₂/nmc)": {"search": "PET-MAD relaxed 51 starts, of which 51 kept this phase, and r²SCAN+rVV10 refined 3.", "r²SCAN+rVV10": {"a_b_c_A": [5.23, 5.105, 5.094], "volume_per_cation_site_A3": 34.01, "by_element": {"Ca": {"coordination": 7.6, "bond_A": 2.358, "bader_charge_e": 1.6}, "Zr": {"coordination": 6.5, "bond_A": 2.146, "bader_charge_e": 2.69}, "W": {"coordination": 4.8, "bond_A": 1.868, "bader_charge_e": 3.13}, "O": {"coordination": 3.1, "bond_A": 2.117, "bader_charge_e": -1.33}}, "rms_shift_from_the_pure_phase_A": 0.21, "share_of_Hf_and_Zr_with_eight_bonds_of_those_that_vacancies_allow": 0.89}, "r²SCAN": {"a_b_c_A": [5.268, 5.113, 5.107]}, "PBEsol": {"a_b_c_A": [5.212, 5.094, 5.083]}, "LDA": {"a_b_c_A": [5.11, 5.072, 5.038]}, "gap_eV": {"r²SCAN+rVV10": 3.22, "r²SCAN": 3.33, "PBEsol": 2.84, "LDA": 2.6, "HSE06": 4.28}, "last_filled_and_first_empty_levels'_shifts_from_the_polar_phase_eV": {"HSE06": [-0.11, 0.14]}}, "non-polar orthorhombic (Pbcn)": {"search": "PET-MAD relaxed 27 starts, of which 0 kept this phase, and r²SCAN+rVV10 refined 2.", "not_found": "In r²SCAN+rVV10 it relaxed to a structure nearer to the tetragonal phase. It ended 0.21 Å rms from the pure tetragonal phase, with 0 atoms over 0.7 Å from its sites, and 11% of the way to the polar phase. That end lies at -7.6 meV per formula unit from the polar phase."}}, "r²SCAN+rVV10_structure_of_the_polar_phase": {"cell_A": [[10.542, 0.0, 0.0], [0.0, 10.133, 0.0], [0.0, 0.0, 10.184]], "fractional_positions": {"Ca": "0.0130 0.0087 0.0027; 0.5145 0.5027 0.5001", "Zr": "0.0174 0.0091 0.4993; 0.9844 0.2413 0.2506; 0.9870 0.2391 0.7493; 0.0119 0.5081 0.0010; 0.0133 0.5084 0.5003; 0.9833 0.7454 0.2544; 0.9805 0.7425 0.7519; 0.2342 0.0107 0.2451; 0.2330 0.0091 0.7505; 0.2620 0.2381 0.9932; 0.2688 0.2382 0.4966; 0.2330 0.5051 0.7532; 0.2679 0.7458 0.9958; 0.2626 0.7444 0.5032; 0.5153 0.0094 0.0020; 0.5140 0.0061 0.4950; 0.4896 0.2422 0.2551; 0.4852 0.2390 0.7498; 0.5150 0.5061 0.9992; 0.4879 0.7409 0.2496; 0.7372 0.0117 0.2489; 0.7402 0.0096 0.7559; 0.7668 0.2441 0.0026; 0.7664 0.2415 0.5021; 0.7338 0.5116 0.2501; 0.7324 0.5059 0.7488; 0.7691 0.7452 0.9994; 0.7628 0.7409 0.4986", "W": "0.2326 0.5122 0.2500; 0.4849 0.7371 0.7461", "O": "0.1377 0.1582 0.1314; 0.1198 0.1439 0.3756; 0.1337 0.1412 0.6228; 0.1285 0.1539 0.8675; 0.0726 0.4233 0.1932; 0.1907 0.4157 0.4143; 0.0698 0.4074 0.6764; 0.1845 0.4139 0.9335; 0.1479 0.6385 0.1337; 0.1148 0.6416 0.3749; 0.1377 0.6389 0.6260; 0.1129 0.6429 0.8796; 0.0758 0.9046 0.1948; 0.1878 0.9097 0.4333; 0.0721 0.9034 0.6749; 0.1924 0.9050 0.9216; 0.3836 0.1207 0.1251; 0.3685 0.0930 0.3739; 0.3836 0.1028 0.6241; 0.3696 0.1010 0.8760; 0.3106 0.3657 0.1871; 0.4293 0.3217 0.4256; 0.3187 0.3435 0.6748; 0.4291 0.3409 0.9299; 0.3807 0.6011 0.1290; 0.3475 0.6075 0.3650; 0.3902 0.6192 0.6369; 0.3691 0.6106 0.8726; 0.3275 0.8493 0.1651; 0.4349 0.8322 0.4317; 0.3260 0.8360 0.6876; 0.4432 0.8339 0.9145; 0.6338 0.1440 0.1253; 0.6170 0.1405 0.3747; 0.6341 0.1321 0.6266; 0.6132 0.1449 0.8780; 0.5656 0.4081 0.1771; 0.6923 0.3994 0.4172; 0.5737 0.4018 0.6941; 0.6845 0.4160 0.9350; 0.6315 0.6434 0.1195; 0.6240 0.6526 0.3691; 0.6280 0.6558 0.6354; 0.6054 0.6502 0.8683; 0.5679 0.9103 0.1817; 0.6831 0.9119 0.4346; 0.5586 0.8914 0.6886; 0.6833 0.9144 0.9344; 0.8760 0.1158 0.1330; 0.8688 0.1072 0.3776; 0.8877 0.1033 0.6268; 0.8593 0.1182 0.8708; 0.8278 0.3532 0.1735; 0.9412 0.3370 0.4335; 0.8200 0.3415 0.6773; 0.9385 0.3411 0.9302; 0.8889 0.6141 0.1248; 0.8674 0.6036 0.3762; 0.8812 0.6059 0.6245; 0.8616 0.5995 0.8764; 0.8185 0.8438 0.1786; 0.9318 0.8393 0.4317; 0.8138 0.8427 0.6779; 0.9248 0.8326 0.9184"}}, "run_times": ["one phase's search with PET-MAD, and its r²SCAN+rVV10 relaxations in our DFT code, 20 runs (96 atoms): 136 to 745 s each on 8 vCPUs (AMD EPYC, AMD EPYC 9755, Intel Xeon).", "tighter r²SCAN+rVV10 relaxations of the phases in our DFT code, 12 runs (96 atoms): 49 to 89 s each on 8 vCPUs (AMD EPYC 9755).", "r²SCAN+rVV10 single points in our DFT code, with a search for lower electronic states and Bader charges (96 atoms): 1,471 s on 8 vCPUs (AMD EPYC 9755).", "the phases, bands and saddle relaxed again in r²SCAN, in our DFT code, with steps from PET-MAD (96 atoms): 2,098 s on 8 vCPUs (AMD EPYC 9755).", "tighter r²SCAN relaxations of the phases in our DFT code (96 atoms): 179 s on 8 vCPUs (AMD EPYC 9755).", "r²SCAN single points in our DFT code, with a search for lower electronic states (96 atoms): 581 s on 8 vCPUs (AMD EPYC 9755).", "the phases, bands and saddle relaxed again in PBEsol, in our DFT code, with steps from PET-MAD (96 atoms): 1,240 s on 8 vCPUs (AMD EPYC 9755).", "tighter PBEsol relaxations of the phases in our DFT code (96 atoms): 136 s on 8 vCPUs (AMD EPYC 9755).", "PBEsol single points in our DFT code, with a search for lower electronic states (96 atoms): 187 s on 8 vCPUs (AMD EPYC 9755).", "the phases, bands and saddle relaxed again in LDA, in our DFT code, with steps from PET-MAD (96 atoms): 1,736 s on 8 vCPUs (AMD EPYC 9755).", "tighter LDA relaxations of the phases in our DFT code (96 atoms): 113 s on 8 vCPUs (AMD EPYC 9755).", "LDA single points in our DFT code, with a search for lower electronic states (96 atoms): 145 s on 8 vCPUs (AMD EPYC 9755).", "HSE06 single points in our DFT code, with a search for lower electronic states (96 atoms): 63 s on one H100.", "r²SCAN+rVV10 single points in our DFT code, with a search for lower electronic states, 2 runs (96 atoms): 169 to 173 s each on 8 vCPUs (AMD EPYC 9755)."]}